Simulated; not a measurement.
{"formula": "Fe6CoSi", "space_group": "P4/mmm", "property": "relaxed structure and formation energy", "method": {"name": "r²SCAN", "program": "dft", "known_error": "On magnetic metals in our tests, it missed measured formation enthalpies by 0.08 eV per atom and volumes by 2% on average. Its competing phases and elements may have used one too. Put on one zero, their energies agreed within 0.13 meV per atom in nine of ten, but about one magnetic run in fifty ended in another state."}, "notes": ["A learned potential took the relaxation's first steps, and DFT finished it. No distortion of lower symmetry was looked for, except any that an order of spins or orbitals brings, so the crystal may be unstable against one.", "The hull is built from a list of measured and predicted phases of these elements, in the same method. Most of those were relaxed by a learned potential and then loosely by DFT, which in a few left the potential's cell as it was.", "In our tests the cohesive energies of 22 transition metals missed by 0.4 eV per atom on average, and a compound carries its elements' errors in proportion.", "The states at the Fermi level are averaged over about 0.1 eV.", "A label such as Fe1 counts that element's sites, in the structure's order.", "The formation energy is relative to ferromagnetic bcc Fe, ferromagnetic fcc Co (lower in r²SCAN than its usual form) and diamond Si.", "Our list of phases has no other structure of this formula, so none was compared.", "r²SCAN puts the magnetic metals Cr, Fe and Co too low in energy beside many of their compounds, so one that has been made can seem unstable, most of all where that element is among its competing phases. In our tests, the formation energies of CoSb, Co₂P, Zr₂Co, HfCo₂, FeGe, FeSi and Cr₃Si lay about 0.1 to 0.2 eV per atom above measured ones, but those of Pt's alloys with Cr or Fe (CrPt₃, FePt, FePt₃ and Fe₃Pt) lay about as far below.", "r²SCAN can give a metal moments that are too large, or that the real one lacks, and can choose the wrong order."], "values": {"formation_energy_eV_per_atom": -0.15, "energy_above_hull_meV_per_atom": 29, "cohesive_energy_eV_per_atom": 4.82, "band_gap_eV": 0.0, "states_at_fermi_level_per_eV_per_atom": 0.53, "unenhanced_sommerfeld_coefficient_mJ_per_K2_per_mol_of_atoms": 1.24, "density_g_per_cm3": 7.68, "volume_Å3_per_atom": 11.41, "magnetic_order": "ferromagnetic", "kind_of_order_is_decided_in_this_method": true, "net_moment_μB_per_formula_unit": 16.97, "dimensions_of_bonding": 3, "is_polar": false, "nearest_neighbours_Å": {"Fe–Co": 2.44, "Fe–Fe": 2.44, "Fe–Si": 2.47}, "neighbours": {"Fe1": "8 Fe at 2.47 Å, 4 Si at 2.81 Å and 2 Co at 2.89 Å", "Fe2": "8 Fe at 2.44 Å, 4 Co at 2.81 Å and 2 Si at 2.89 Å", "Fe3": "9 Fe (4 at 2.44 to 2.47 and 5 at 2.81 to 2.84 Å), 2 Co at 2.44 Å and 2 Si at 2.47 Å", "Co": "14 Fe (8 at 2.44, 4 at 2.81 and 2 at 2.89 Å)", "Si": "14 Fe (8 at 2.47, 4 at 2.81 and 2 at 2.89 Å)"}, "shortest_distances_of_other_pairs_Å": {"Co–Co": 3.97, "Si–Si": 3.97}, "lowest_mixture_of_other_formulas": [{"formula": "Fe8Si", "space_group": "C2/m", "share_of_atoms": 0.631, "formation_energy_eV_per_atom": -0.115, "structure_is_from": "our own calculations"}, {"formula": "Fe3Co3Si2", "space_group": "R3m", "share_of_atoms": 0.22, "formation_energy_eV_per_atom": -0.383, "structure_is_from": "the Materials Project"}, {"formula": "Fe5Co2", "space_group": "R-3m", "share_of_atoms": 0.149, "formation_energy_eV_per_atom": -0.146, "structure_is_from": "Alexandria"}], "energy_above_that_mixture_meV_per_atom": 29}, "structure": {"cell": {"a": 3.972, "c": 5.785}, "sites": [["Fe", "1a", 0, 0, 0], ["Fe", "1d", 0.5, 0.5, 0.5], ["Fe", "4i", 0, 0.5, 0.2549], ["Co", "1b", 0, 0, 0.5], ["Si", "1c", 0.5, 0.5, 0]], "relaxed_in": "r²SCAN", "before_relaxation": {"source": "a calculated one from the Open Quantum Materials Database", "space_group": "P4/mmm", "cell": {"a": 3.985, "c": 5.644}, "sites": [["Fe", "1a", 0, 0, 0], ["Fe", "1d", 0.5, 0.5, 0.5], ["Fe", "4i", 0, 0.5, 0.2504], ["Co", "1b", 0, 0, 0.5], ["Si", "1c", 0.5, 0.5, 0]]}}, "notes_on_the_results": {"notes": ["The relaxed crystal is itself among the listed phases, one from OQMD."]}, "run_times": {"relaxation_and_ground_state": ["The learned potential PET-OMat, first guess at the structure, which DFT may not use (8 atoms): 7 s on 4 vCPUs (Intel Xeon).", "r²SCAN single point, 20 runs: from 5 s (8 atoms, 96 k-points, spin-polarised) to 76 s (16 atoms, 250 k-points, spin-polarised, light settings) on 4 vCPUs, summing to 9.0 min.", "r²SCAN relaxation, 4 runs (spin-polarised): from 18 s (8 atoms, 972 k-points, 5 steps) to 2.1 min (16 atoms, 200 k-points, 11 steps) on 4 vCPUs, summing to 3.9 min.", "r²SCAN single point, 4 runs (8 atoms, 490 k-points, spin-polarised, light settings): 68 s to 6.5 min each on 4 vCPUs, summing to 16 min.", "r²SCAN single point with band energies (8 atoms, 972 k-points, bands at 233 k-points, spin-polarised): 56 s on 4 vCPUs (Intel Xeon Platinum 8259CL).", "Together these used 2.0 vCPU-hours."]}}